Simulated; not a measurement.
{"fragment": "CH3CHI", "formula": "C2H4I", "covered_by": "C2H5*, 5 in the cell, or 4.9 a nm²", "face": "Ru(0001)", "about": "Part of a network of reactions for the thermal atomic layer deposition of Ru on itself. The slab was cut from the crystal at rev-vdW-DF2's lattice (a = 2.711, c = 4.276 Å), and is 6.4 Å thick, with its lowest 50% of atoms held. In rev-vdW-DF2's tests of this slab with Cl, CO and an adatom, a finer k-mesh than the energies' moved an energy of adsorption by up to 0.01 eV (0.5%), a wider cell (where the site was the same) by 0.01 eV (0.6%), and more held layers by 0.07 eV (3.3%), where the percentages are of those energies' mean size.", "method": "Plane-wave PAW DFT in our DFT code. rev-vdW-DF2 made the structures and vibrations, from starts that learned potentials proposed, and r²SCAN+rVV10, optB88-vdW and RPBE are single points on those structures. optB88-vdW is close kin to rev-vdW-DF2, so their agreement shows little. RPBE has no dispersion, so it binds large fragments too weakly, to the slab and to each other. A star marks what is adsorbed. Energies are electronic, with no zero-point energy unless they say so. PET-MAD ran with D3 dispersion. The slab is Ru64, with its lowest 32 atoms held, in a cell of 1.02 nm² by 25 Å, with a dipole correction. Its k-mesh is 2×2 shifted for structures and 3×3 shifted for energies, which are extrapolated from a Gaussian smearing of 0.2 eV. Each energy had a search for lower electronic states. rev-vdW-DF2's also tested for a magnet, and the other methods have spin only where it found one. In a bond or a structure the slab's atoms are marked (s) and the layer's (l), and z is from the slab's highest atom under the layer alone. Atoms count as bonded within 1.22 times the sum of their covalent radii plus 0.1 Å, and hollows of different stacking aren't told apart. The layer's copies are spectators, and whatever the equation names is added to them. Every structure has that same count, which stay whole on the slab but are arranged anew, and its energy is taken against the layer alone, as its own search arranged it, which needn't be the lowest way. What is added can squeeze the spectators into the rest of a small cell, which can cost more than on a wide face at this coverage. Only a metal atom that is added, bare or in a complex, may bond to spectators, and not if one of its ligands is their like. Any other bond to one counts as another species, and so as another step. Whether such a layer would form, or last at a process's temperature, isn't tested here.", "the_layer_alone_in_rev-vdW-DF2": {"copies_by_their_bonds": {"C to 3 Ru; H to 1 Ru": 2, "C to 2 Ru": 1, "C to 3 Ru; H to 1 Ru (×2)": 1, "C to 1 Ru": 1}}, "known_errors": ["Against 9 binding energies of H, O and small molecules on Ru, Rh and Ir, derived from measurements, the mean absolute error was 0.33 eV (29% of the mean size) in rev-vdW-DF2, 0.49 (43%) in r²SCAN+rVV10, 0.33 (29%) in optB88-vdW and 0.29 (25%) in RPBE. In rev-vdW-DF2, all of them were too strong. RPBE's error is mostly that of NH₃ and two alkanes, which it binds too weakly or not at all. In rev-vdW-DF2, 7 differences between them of over 0.2 eV (0.61 on average) were 25% off, and 100% had the right sign. So rev-vdW-DF2 missed our pass mark (0.2 eV and 25%, with differences under 50% off and 85% right in sign). Trends between faces are barely tested. No measured case had a halogen, a precursor or a large ligand, or was on Mo or a compound.", "That check is of clean faces. Among spectators only two values were checked, water's binding among O on Ru and CO's barrier to burning among O on Rh (with 0.44 of a layer, against the measured 0.5), and the mean absolute error was 0.18 eV (20% of the mean size) in rev-vdW-DF2, 0.33 (37%) in r²SCAN+rVV10, 0.18 (21%) in optB88-vdW and 0.27 (30%) in RPBE. These are too few for a pass.", "A lower arrangement may exist. A fragment that is no step's reactant has seldom had such a start.", "Of 161 random states and tops on covered faces, a search twice as long from another seed found one lower by over 0.1 eV for 29 (18%), by 1.12 eV at most, and only a higher one for 25. It found one for 1 of the 2 that had none.", "In 14 random cases with no spin in the narrower cells, VASP's r²SCAN+rVV10 gave the saddles' heights over their two ends within 0.008 eV of this program's on average (1.0% of their mean size), and 0.04 eV at worst."], "search": "The learned potential PET-MAD relaxed 72 starts, and then 32 changes to the lowest. Some were set aside, as it broke up (24 starts); a spectator broke up (4 starts). Another learned potential relaxed the lowest again. DFT relaxed 5 of the proposed structures.", "outcome": "No minimum was found in which it and the layer both stay whole, with no bond between them that would count as another species. In rev-vdW-DF2 the lowest of the starts that broke gave CH3CH* + I*.", "run_times": ["a search for a fragment's layers with the learned potential PET-MAD (141 atoms): 2,943 s on 16 vCPUs (AMD EPYC).", "anneals by molecular dynamics, and relaxations with a learned potential, and not DFT (99 atoms): 108 s on one shared H100.", "relaxations with a learned potential, and not DFT, 2 runs (99 to 106 atoms): 1 to 2 s each on one shared H100.", "rev-vdW-DF2 relaxation of a slab in our DFT code, 9 runs (99 to 106 atoms): 84 to 825 s each on 16 vCPUs (AMD EPYC, Intel Xeon).", "rev-vdW-DF2 single point on a slab in our DFT code, with a search for lower electronic states, 2 runs (99 atoms): 53 to 268 s each on 16 vCPUs (AMD EPYC, Intel Xeon).", "a search for a fragment's poses with the learned potential PET-MAD (71 atoms): 706 s on 16 vCPUs (AMD EPYC).", "a search for a fragment's poses among spectators with the learned potential PET-MAD (106 atoms): 513 s on 16 vCPUs (AMD EPYC).", "r²SCAN+rVV10 single point on a slab in our DFT code, with a search for lower electronic states (99 atoms): 129 s on 16 vCPUs (AMD EPYC).", "optB88-vdW single point on a slab in our DFT code, with a search for lower electronic states (99 atoms): 46 s on 16 vCPUs (AMD EPYC).", "RPBE single point on a slab in our DFT code, with a search for lower electronic states (99 atoms): 39 s on 16 vCPUs (AMD EPYC)."]}